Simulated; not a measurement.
{"formula": "SrMn2Sb2", "space_group": "P-3m1", "property": "lattice thermal conductivity", "of": {"temperature_K": 300}, "method": {"name": "the phonons' Boltzmann equation with three-phonon, four-phonon and isotope scattering but none by spins, and wave-like tunnelling between branches, on forces from r²SCAN+rVV10", "program": "The DFT code, phono3py 4.13 and FourPhonon 1.3, with our own scripts for the force constants", "known_error": "In our test of r²SCAN near 300 K on 44 crystals that are bonded in three dimensions, it lay typically 13% above single crystals' measured values and 50% above polycrystals', and one in ten was off by a factor of 2. None of those was a metal or a magnet, or held hydrogen."}, "notes": ["The crystal is taken as perfectly ordered, and any mixing of its elements on one kind of site, as in a solid solution, would usually lower the conductivity, and greatly if their masses differ widely.", "The conductivity is a mean over directions, for the perfect lattice as it is at 0 K, whether or not that survives to this temperature.", "The force constants were fitted to the forces in 114 randomly displaced supercells, with Born charges found by perturbation theory with PBEsol+U, on the crystal as relaxed in that, with a U of 3.9 eV on Mn.", "The forces are those of the antiferromagnetic state that was calculated, at 0 K. Heat that the spins carry is left out, and so is their scattering of phonons. That scattering would lower the lattice's part, above all where the spins are disordered. In our test at 300 K, MnF₂, MnO and MnTe, and NiO and Fe₂O₃ with a U, came out at 0.7 to 1.4 times their measured conductivities, but Cr₂O₃ at 3.4 times.", "The strongest bonds set the cubic forces' share, which says little of a loosely held atom.", "The carriers' medians are weighted by the heat that each mode carries, and that of the free path needn't be the product of the other two. These medians follow whichever modes still carry the heat, so more scattering can raise them.", "Branches are counted from the lowest at each wavevector.", "The phonons' mesh has 2,601 wavevectors, and a listed mode's share of the heat is that of all its equivalent wavevectors together. The modes nearest Γ also stand for the longer waves that the mesh misses, so their shares, and those of the lowest frequencies, depend on the mesh.", "Tunnelling between branches is in the conductivity, and is left out of the shares of the heat and of the medians.", "The grains' walls are taken to scatter every phonon. The values by axis within one grain have the bulk crystal's tunnelling.", "The heat capacity and the diffusivity too are the vibrations' alone.", "Wavevectors q are in the reciprocal axes of the conventional cell.", "The values leave out spin–orbit coupling.", "The remaining notes are on the crystal's structure and ground state.", "Without a U, the gap in r²SCAN+rVV10 of a compound with moments on an open d shell can be several times too narrow.", "With spin–orbit coupling a gap in r²SCAN+rVV10 is usually too narrow, so it needn't be nearer the real one than the gap without.", "r²SCAN+rVV10 can choose the wrong magnetic order, or give one to a crystal that really has none."], "structure": {"cell": {"a": 4.563, "c": 7.708}, "sites": [["Sr", "1a", 0, 0, 0], ["Mn", "2d", "1/3", "2/3", 0.3828], ["Sb", "2d", "1/3", "2/3", 0.7342]], "relaxed_in": "r²SCAN+rVV10", "starting_structure": "a calculated one from the Materials Project"}, "values": {"conductivity_W_per_m_K": 6.6, "conductivity_by_axis_W_per_m_K": {"a": 6.8, "b": 6.8, "c": 6.1}, "isotopically_pure_conductivity_W_per_m_K": 6.6, "conductivity_in_100_nm_grains_W_per_m_K": 4.3, "conductivity_by_axis_within_one_100_nm_grain_W_per_m_K": {"a": 4.4, "b": 4.4, "c": 3.9}, "frequency_below_which_heat_is_carried_in_100_nm_grains_cm-1": {"50%": 60, "90%": 109}, "percent_of_heat_by_the_lowest_three_branches_in_100_nm_grains": 68, "lattice_thermal_diffusivity_mm2_per_s": 4.6, "isochoric_heat_capacity_MJ_per_m3_K": 1.44, "heat_carriers": {"median_free_path_nm": 35, "median_speed_km_per_s": 1.9, "median_lifetime_ps": 19, "percent_of_heat_capacity_that_carries_half_the_heat": 3.3}, "frequency_below_which_heat_is_carried_cm-1": {"50%": 50, "90%": 96}, "percent_of_heat_by_frequency_cm-1": {"0 to 20": 15, "20 to 40": 21, "40 to 60": 26, "60 to 80": 21, "80 to 100": 7, "100 to 120": 4, "over 120": 4}, "percent_of_heat_by_branch": {"1": 30, "2": 24, "3": 23, "4": 7, "5": 8, "6": 2, "7 to 15": 6}, "modes_that_carry_the_most_heat": [{"branch": 3, "at": "q = (1/17, 0, 0)", "equivalent_wavevectors": 6, "frequency_cm-1": 20, "speed_km_per_s": 4.0, "lifetime_ps": 97, "percent_of_heat": 3.0}, {"branch": 1, "at": "q = (1/17, 0, 0)", "equivalent_wavevectors": 6, "frequency_cm-1": 11, "speed_km_per_s": 2.4, "lifetime_ps": 210, "percent_of_heat": 2.2}, {"branch": 1, "at": "q = (0, 1/17, 1/9)", "equivalent_wavevectors": 6, "frequency_cm-1": 15, "speed_km_per_s": 2.3, "lifetime_ps": 200, "percent_of_heat": 1.8}, {"branch": 2, "at": "q = (1/17, 0, 1/9)", "equivalent_wavevectors": 6, "frequency_cm-1": 15, "speed_km_per_s": 2.3, "lifetime_ps": 200, "percent_of_heat": 1.8}, {"branch": 3, "at": "q = (0, 0, 1/9)", "equivalent_wavevectors": 2, "frequency_cm-1": 19, "speed_km_per_s": 3.9, "lifetime_ps": 150, "percent_of_heat": 1.5}, {"branch": 1, "at": "q = (1/17, 0, 1/9)", "equivalent_wavevectors": 6, "frequency_cm-1": 13, "speed_km_per_s": 1.8, "lifetime_ps": 260, "percent_of_heat": 1.5}, {"branch": 2, "at": "q = (1/17, 0, 0)", "equivalent_wavevectors": 6, "frequency_cm-1": 11, "speed_km_per_s": 2.4, "lifetime_ps": 120, "percent_of_heat": 1.4}, {"branch": 3, "at": "q = (0, 1/17, 1/9)", "equivalent_wavevectors": 6, "frequency_cm-1": 26, "speed_km_per_s": 3.7, "lifetime_ps": 53, "percent_of_heat": 1.2}], "heat_capacity_weighted_anharmonic_linewidth_percent_of_frequency": 0.92, "cubic_forces_at_classical_thermal_displacements_percent_of_harmonic": 22, "four_phonon_percent_of_heat_carrying_phonons_scattering": 8, "tunnelling_percent_of_conductivity": 1}, "ground_state": {"method": "r²SCAN+rVV10", "program": "dft", "energy_above_hull_meV_per_atom": 0, "magnetic_order": "antiferromagnetic"}, "notes_on_the_results": {"notes": ["The conductivity would be 10% higher without four-phonon scattering, and 1% lower in the relaxation-time approximation.", "Our own correction for the longest sound waves, which phono3py's mesh samples poorly, gives 7% of the conductivity.", "By the fitted force constants, the lowest optical mode at Γ is 68 cm⁻¹, moving the atoms mostly perpendicular to c, with 67% of its kinetic energy on Sb and 33% on Mn; and the lowest mode of the waves that double the cell, at A, is 42 cm⁻¹, moving the atoms mostly perpendicular to c, with 54% of its kinetic energy on Sb, 26% on Sr and 20% on Mn.", "A separate calculation of its harmonic spectrum, by frozen waves, found no imaginary mode at its own wavevectors."]}, "run_times": {"this_property": ["Drawing of randomly displaced supercells: 1 s on 4 vCPUs (Intel Xeon).", "r²SCAN+rVV10 single point, 118 runs (spin-polarised): from 22 s (20 atoms, 3×3×3 k-mesh) to 2.0 min (30 atoms, 4×4×4 k-mesh) on 16 vCPUs, summing to 85 min.", "PBEsol+U single point, 3 runs (5 atoms, spin-polarised): from 9 s (75 k-points) to 20 s (384 k-points) on 4 vCPUs (AMD EPYC), summing to 46 s.", "PBEsol+U relaxation (5 atoms, 196 k-points, spin-polarised, 5 steps): 22 s on 4 vCPUs (AMD EPYC).", "PBEsol+U single point with band energies, 4 runs (5 atoms, 320 k-points, spin-polarised): from 15 s (bands at 6 k-points) to 37 s (bands at 117 k-points) on 4 vCPUs (AMD EPYC), summing to 87 s.", "PBEsol+U DFPT permittivity and Born charges with their ground state (5 atoms, 196 k-points, 600-point k-mesh for the field's response in a reduced basis, 1,568-point k-mesh for the sum of the electric susceptibility, spin-polarised): 1.8 min on 16 vCPUs (AMD EPYC).", "phono3py and FourPhonon, phonon Boltzmann transport with three-phonon scattering and randomly sampled four-phonon processes, after a fit of force constants to given forces (5 atoms, 2,601 three-phonon q-points): 2.9 min on 16 vCPUs (AMD EPYC).", "Together these used 24 vCPU-hours."]}}